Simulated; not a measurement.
{"formula": "SrCoIO6", "space_group": "P312", "property": "refractive index and optical absorption", "method": {"name": "r²SCAN by independent particles, moved to HSE06's gap, without excitons, local fields, phonons or spin–orbit coupling", "program": "dft"}, "notes": ["If p, d or f levels of I form a band edge, spin–orbit coupling mixes them, which can brighten a weak or forbidden transition, though not one that parity forbids, and can shrink the spread between polarisations.", "The onsets share the error of HSE06's gap. In our tests on eight compounds of Cr, Fe, Co or Ni without moments, HSE06's gap was always wider than the measured one, by 0.5 to 2.3 eV, about as much as it lay above plain r²SCAN's.", "Coordinates of k are in the reciprocal axes of the conventional cell.", "The remaining notes are on the crystal's structure and ground state.", "The gap in r²SCAN is typically 20 to 30% too narrow, by our tests."], "caution": "Some of these results are doubtful; see the notes after them.", "values": {"refractive_index_at_long_wavelengths": 1.92, "electronic_permittivity": 3.67, "refractive_index_at_589_nm": 1.96, "refractive_index_at_589_nm_by_polarisation": {"across c": 2.01, "along c": 1.85}, "birefringence_at_long_wavelengths": 0.138, "birefringence_at_589_nm": 0.158, "abbe_number": 32, "onset_of_direct_absorption_at_1_per_μm_eV": 4.44, "onset_above_band_gap_eV": 0.26, "onset_of_direct_absorption_at_10_per_μm_eV": 4.62, "direct_absorption_at_589_nm_per_μm": 0, "efficiency_of_an_ideal_solar_cell_0.5_μm_thick_by_direct_absorption_percent": 0.0}, "structure": {"cell": {"a": 5.014, "c": 5.453}, "sites": [["Sr", "1a", 0, 0, 0], ["Co", "1d", "1/3", "2/3", 0.5], ["I", "1f", "2/3", "1/3", 0.5], ["O", "6l", 0.376, 0.0017, 0.6944]], "relaxed_in": "r²SCAN", "starting_structure": "a calculated one, made by putting other elements into a structure from the Materials Project or the Crystallography Open Database and relaxing it with the learned potential PET-OMat"}, "ground_state": {"method": "r²SCAN", "program": "dft", "energy_above_hull_meV_per_atom": 0, "magnetic_order": "none"}, "notes_on_the_results": {"notes": ["The shift to HSE06's gap, of 2.12 eV, is probably set by d or f levels. It would then be false for the other transitions, and this spectrum far from the real one.", "Every transition is moved up by 2.12 eV, which makes the least direct gap 4.35 eV, as in HSE06. The band gap in HSE06 is 4.18 eV, and without phonons nothing is absorbed between the two.", "The transition across r²SCAN's least direct gap, at a point near k = (0.33, 0.33, 0.01), is weak: its Kane energy 2|p|²/m is 0.01 eV, as a mean over polarisations (0.00 across c and 0.04 along c). No transition at that point up to 3.0 eV higher has a mean Kane energy of 1 eV.", "Some polarisation reaches 1 per μm at 4.37 eV, and at 4.48 eV all of them do, a spread of 0.11 eV. By axis, it is first reached at 4.48 eV across c and 4.37 eV along c.", "Up to 11 eV, the mean ε₂, smoothed by 0.1 eV, has 5 peaks, of which the lowest in energy and the most prominent are 1.6 at 4.9 eV, 1.9 at 5.4 eV, 4.3 at 7.0 eV and 4.5 at 8.6 eV.", "If this gap lies between the filled and the empty d levels of Co, HSE06 may overstate it, since in pyrite it sets such levels over 1 eV farther apart than GW does (Zhang and Jiang, 2021, Front. Chem. 9, 747972). The onsets would then be too high, and the index too low."], "on_the_method": {"known_error": "In our test on pyrite, in which so large a shift was set by d levels, this method put the edge of absorption over 1 eV too high."}}, "run_times": {"this_property": ["HSE06 single point with band energies (9 atoms, 81 k-points, bands at 5 k-points): 28 s on 16 vCPUs (Intel Xeon).", "r²SCAN single point with independent-particle optics (9 atoms, 150 k-points, 75-point k-mesh for the optics, 77 bands, k·p interpolation between the k-points): 37 s on 4 vCPUs (Intel Xeon).", "r²SCAN single point with independent-particle optics (9 atoms, 150 k-points, 1 k-point for the optics, 24 empty bands): 20 s on 4 vCPUs (Intel Xeon).", "Together these used 11 vCPU-minutes."]}}